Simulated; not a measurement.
{"formula": "Tl2CeBiS4", "space_group": "P2/m", "property": "refractive index and optical absorption", "method": {"name": "r²SCAN+rVV10 by independent particles, moved to HSE06's gap, without excitons, local fields, phonons or spin–orbit coupling", "program": "dft", "known_error": "In our test on PbTe, whose gap spin–orbit coupling nearly closes, this method falsely made it a solar cell of 28% efficiency."}, "notes": ["Spin–orbit coupling, which is left out, splits a partly filled f shell, and may change the gap and this spectrum markedly.", "The onsets share the error of HSE06's gap. We have no test on such magnets, and in our tests on 44 magnetic insulators of 3d metals HSE06 missed the measured gap by 0.7 eV on average.", "The remaining notes are on the crystal's structure and ground state.", "r²SCAN leaves the 4f electron of trivalent Ce at the Fermi level, which can make an insulator a metal. A partly filled 4f shell has several states in r²SCAN, and a calculation can end in one that is up to 0.1 eV per atom above the lowest.", "Beside the open 4f shell of trivalent Ce, Eu or Yb, the gap in r²SCAN+rVV10 usually opens at the 4f levels, and was 4 to 8 times too narrow in our tests on five oxides.", "With spin–orbit coupling a gap in r²SCAN+rVV10 is usually too narrow, so it needn't be nearer the real one than the gap without.", "r²SCAN+rVV10 can choose the wrong magnetic order, or give one to a crystal that really has none."], "caution": "Some of these results are doubtful; see the notes after them.", "values": {"refractive_index_at_long_wavelengths": 2.78, "electronic_permittivity": 7.72, "refractive_index_at_589_nm": 2.88, "refractive_index_at_589_nm_by_polarisation": {"along b": 2.86, "at 32° from a": 2.87, "at 14° from c": 2.9}, "birefringence_at_long_wavelengths": 0.066, "birefringence_at_589_nm": 0.04, "abbe_number": null, "onset_of_direct_absorption_at_1_per_μm_eV": 1.73, "onset_above_band_gap_eV": 0.24, "onset_of_direct_absorption_at_10_per_μm_eV": 3.54, "direct_absorption_at_589_nm_per_μm": 3.3, "efficiency_of_an_ideal_solar_cell_0.5_μm_thick_by_direct_absorption_percent": 20.8}, "structure": {"cell": {"a": 7.178, "b": 4.148, "c": 7.753, "beta": 107.99}, "sites": [["Tl", "1a", 0, 0, 0], ["Tl", "1e", 0.5, 0.5, 0], ["Ce", "1f", 0, 0.5, 0.5], ["Bi", "1g", 0.5, 0, 0.5], ["S", "2m", 0.2374, 0, 0.7084], ["S", "2n", 0.2642, 0.5, 0.2901]], "relaxed_in": "r²SCAN+rVV10", "starting_structure": "a calculated one from the Alexandria database"}, "ground_state": {"method": "r²SCAN+rVV10", "program": "dft", "energy_above_hull_meV_per_atom": 2, "magnetic_order": "antiferromagnetic"}, "notes_on_the_results": {"notes": ["Spin–orbit coupling takes much of r²SCAN+rVV10's gap, so this spectrum, which lacks it, may be far from the real one.", "Every transition is moved up by 1.43 eV, which makes the least direct gap 1.72 eV, as in HSE06. The band gap in HSE06 is 1.49 eV, and without phonons nothing is absorbed between the two.", "The transition across r²SCAN+rVV10's least direct gap is forbidden or nearly so: its Kane energy 2|p|²/m is under 0.01 eV. The first transition at that point whose mean Kane energy is 1 eV or more lies 1.45 eV higher.", "The polarisations' onsets lie close together: their spread, from where one reaches 1 per μm to where all do, is 0.04 eV.", "Up to 9 eV, the mean ε₂, smoothed by 0.1 eV, has peaks of 1.3 at 1.9 eV and 15 at 4.9 eV.", "Light of 589 nm lies above the direct gap, so the index there is the real part of a complex one, which we haven't tested and which can change fast with the wavelength. The mean index rises by 0.0744 from 656 to 486 nm, for an Abbe number of 25.2, which doesn't count, since the crystal absorbs at or near those wavelengths.", "Sunlight (AM1.5G) offers 29.4 mA/cm² above the band gap of 1.49 eV, of which a film 500 nm thick on a mirror, with no reflection at its front, absorbs 19.2 by direct transitions. With only the radiative loss of a perfect absorber with that gap, a film's efficiency would be 20.8%. That is as uncertain as the absorption near the edge.", "The shift exceeds the gap that it corrects, so the strength of the absorption near the edge is uncertain. Where that absorption is strong, the index is uncertain too, even at long wavelengths. In a magnet one shift for all transitions is crude, and those within an ion's own shell, which colour many such crystals, are missing. With Tl and Bi, spin–orbit coupling could lower the edge by anything from almost nothing to about 1.2 eV, and no value from this spectrum is corrected for that. If p, d or f levels of Tl and Bi form a band edge, spin–orbit coupling mixes them, which can brighten a weak or forbidden transition, though not one that parity forbids. r²SCAN+rVV10 misplaces the f levels of Ce, so the transitions from or to them are unreliable."]}, "run_times": {"this_property": ["HSE06 single point with band energies (16 atoms, 24 k-points, bands at 9 k-points, spin-polarised): 17 min on 16 vCPUs (Intel Xeon).", "r²SCAN+rVV10 single point with independent-particle optics, 2 runs (16 atoms, 100 k-points, spin-polarised): 73 s (1 k-point for the optics, 45 empty bands) and 18 min (103 empty bands, k·p interpolation between the k-points) on 16 vCPUs (Intel Xeon).", "Together these used 9.7 vCPU-hours."]}}